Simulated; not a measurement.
{"formula": "KBiF6", "space_group": "P4_2/mcm", "property": "band gap under pressure", "method": {"name": "r²SCAN, from cells of slightly less and more volume with the shape and atoms relaxed, at 0 K", "program": "dft", "known_error": "In our tests of r²SCAN on nine mostly stiff crystals without moments, the gap's dE/d ln V was on average 1.0 eV from the measured one and its dE/dP 7 meV per GPa, though a soft crystal's error per GPa can be many times that."}, "notes": ["The slopes leave out spin–orbit coupling, which can change them.", "The remaining notes are on the crystal's structure and ground state.", "The gap of a halide in r²SCAN is typically 25 to 35% too narrow, by our tests."], "caution": "Some of these results are doubtful; see the notes after them.", "values": {"gap_slope_with_pressure_meV_per_GPa": 6.4, "gap_slope_with_log_volume_eV": -0.13, "least_direct_gap_slope_with_log_volume_eV": -0.13, "hydrostatic_bulk_modulus_GPa": 20.4}, "structure": {"cell": {"a": 5.398, "c": 9.637}, "sites": [["K", "2b", 0, 0, 0.25], ["Bi", "2c", 0.5, 0.5, 0], ["F", "4i", 0.2363, 0.2363, 0], ["F", "8o", 0.3119, 0.3119, 0.3556]], "relaxed_in": "r²SCAN", "starting_structure": "a calculated one from the Materials Project"}, "ground_state": {"method": "r²SCAN", "program": "dft", "energy_above_hull_meV_per_atom": 5, "band_gap_eV": 3.89, "band_gap_with_spin_orbit_eV": 3.92, "magnetic_order": "none"}, "notes_on_the_results": {"notes": ["With 2% less and more volume (steps of 0.02 in ln V), and the shape and atoms relaxed, the pressure changes by +0.43 and −0.38 GPa, which is a bulk modulus of 20.4 GPa. Each 1% of volume changes a by 0.23% and c by 0.54%.", "The r²SCAN gap changes by +3 meV when squeezed and by −2 meV when stretched, so dE/d ln V is −0.13 eV and dE/dP is 6.4 meV per GPa.", "The gap stays direct, so the least direct gap has nearly the same slope.", "A slope of under 1 eV in the volume is within the method's error, so even its sign is unsure.", "The remaining notes are on the crystal's structure and ground state.", "The crystal's relaxation began in space group P-4c2 with 16 atoms in the primitive cell, and ended within 0.03 Å of the higher symmetry of space group P4_2/mcm.", "The crystal lies 5 meV per atom above another structure of this formula, one built by analogy with a form of RbBiF₆, in space group R-3."]}, "run_times": {"this_property": ["r²SCAN relaxation in a fixed cell, 5 runs (16 atoms, 128 k-points): from 9 s (1 step) to 18 s (4 steps) on 16 vCPUs (AMD EPYC), summing to 61 s.", "r²SCAN single point with band energies, 3 runs (16 atoms, 36 k-points, bands at 15 k-points): 9 to 12 s each on 4 vCPUs (AMD EPYC), summing to 31 s.", "Together these used 18 vCPU-minutes."]}}